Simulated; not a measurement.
{"formula": "TlCuTc2O8", "space_group": "C2/m", "property": "band gap", "method": {"name": "HSE06, without phonons or spin–orbit coupling, but for the values that name the coupling", "program": "dft", "known_error": "In our tests on nine compounds of Cu with an early transition metal, HSE06 was usually too wide, by 0.3 eV on average, and in two such oxides of Ag it was within 0.25."}, "notes": ["The change that spin–orbit coupling makes to the gap is from HSE06 made self-consistent with it.", "Coordinates of k are in the reciprocal axes of the conventional cell.", "The remaining notes are on the crystal's structure and ground state.", "r²SCAN binds monovalent Cu in oxides too weakly against divalent Cu and the metal, by about 0.1 eV for each Cu atom in our test against measurement. So it makes Cu₂O unstable against CuO and Cu, though the real one is stable."], "values": {"band_gap_eV": 1.38, "gap_type": "direct", "valence_top_at": "zone-boundary point k = (1, 0, 0)", "conduction_bottom_at": "zone-boundary point k = (1, 0, 0)", "least_direct_gap_eV": 1.38, "band_gap_with_spin_orbit_eV": 1.36, "least_direct_gap_with_spin_orbit_eV": 1.36}, "structure": {"cell": {"a": 8.502, "b": 5.908, "c": 7.876, "beta": 98.37}, "sites": [["Tl", "2a", 0, 0, 0], ["Cu", "2c", 0, 0, 0.5], ["Tc", "4i", 0.3876, 0, 0.7085], ["O", "4i", 0.2327, 0, 0.5398], ["O", "4i", 0.3169, 0, 0.9021], ["O", "8j", 0.0001, 0.2578, 0.3071]], "relaxed_in": "r²SCAN", "starting_structure": "a calculated one from the Alexandria database"}, "ground_state": {"method": "r²SCAN", "program": "dft", "energy_above_hull_meV_per_atom": 7, "band_gap_eV": 0.73, "band_gap_with_spin_orbit_eV": 0.71, "magnetic_order": "none"}, "run_times": {"this_property": ["HSE06 single point with band energies (12 atoms, 108 k-points, bands at 3 k-points): 44 s on 16 vCPUs (Intel Xeon).", "HSE06 single point (12 atoms, 24 k-points): 6 s on 16 vCPUs (AMD EPYC).", "HSE06+SOC single point (12 atoms, 24 k-points): 70 s on 16 vCPUs (Intel Xeon).", "Together these used 32 vCPU-minutes."]}}